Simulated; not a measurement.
{"series": "One O atom in each repeat of the asymmetric 35.4° boundary (1 -4 1)/(-11 -4 5) (Σ27) of Ir (fcc)", "what_changes": "its site, of which the three lowest are chosen and the rest sampled", "about": "These values are gathered from the members' own records, and the series may have further members that aren't given here. A pair of members is compared in the methods that have both. The methods disagree on it if two put it in opposite orders, each by more than any stated margin, and it's otherwise too close to tell if one is within that margin. Signs are counted likewise. A percentage is null where the mean size is within the margin. Agreement between methods doesn't show that they're right.", "quantities": [{"quantity": "the added specific resistance at 300 K, in fΩ m²", "methods_and_checks": ["Plane-wave DFT, of one flat boundary in a small repeat, which r²SCAN relaxed from learned potentials' proposals. Clean, it has about 0.62 fΩ m² in r²SCAN. A resistance is from the Landauer transmission, and leaves out the perfect crystals' ballistic one. We found no usable measurement of what a known amount of an impurity adds to a boundary's resistance. On elemental metals' clean boundaries this method missed its lab check, as in earlier studies, since real polycrystals resisted up to several times as much. These energies haven't been compared with measurements."], "members": [{"member": "number 1 of a learned potential's 123 sites", "r²SCAN": 0.035, "PBEsol": 0.03, "LAK": 0.04, "PBEsol+SOC": 0.025}, {"member": "number 2 of a learned potential's 123 sites", "note": "The host has changed its form, which the added resistance includes. With the guests taken out again, r²SCAN relaxes it to 0.38 eV a repeat above the clean form, where it has 0.663 fΩ m² against the clean form's 0.622.", "r²SCAN": 0.023, "PBEsol": 0.016, "LAK": 0.032, "PBEsol+SOC": 0.01}, {"member": "number 3 of a learned potential's 123 sites", "note": "The host has changed its form, which the added resistance includes. With the guests taken out again, r²SCAN relaxes it to 0.42 eV a repeat above the clean form, where it has 0.636 fΩ m² against the clean form's 0.622.", "r²SCAN": 0.001, "PBEsol": -0.001, "LAK": 0.003, "PBEsol+SOC": -0.005}, {"member": "number 16 of a learned potential's 123 sites", "note": "The host has changed its form, which the added resistance includes. With the guests taken out again, r²SCAN relaxes it to 0.42 eV a repeat above the clean form, where it has 0.637 fΩ m² against the clean form's 0.622.", "r²SCAN": -0.001, "PBEsol": -0.003, "LAK": 0.0, "PBEsol+SOC": -0.006}, {"member": "number 40 of a learned potential's 123 sites", "note": "The host has changed its form, which the added resistance includes. With the guests taken out again, r²SCAN relaxes it to 0.75 eV a repeat above the clean form, where it has 0.645 fΩ m² against the clean form's 0.622.", "r²SCAN": 0.034, "PBEsol": 0.029, "LAK": 0.04, "PBEsol+SOC": 0.029}, {"member": "number 64 of a learned potential's 123 sites", "r²SCAN": 0.129, "PBEsol": 0.124, "LAK": 0.137, "PBEsol+SOC": 0.117}, {"member": "number 88 of a learned potential's 123 sites", "r²SCAN": 0.042, "PBEsol": 0.042, "LAK": 0.043, "PBEsol+SOC": 0.051}, {"member": "number 112 of a learned potential's 123 sites", "r²SCAN": 0.106, "PBEsol": 0.101, "LAK": 0.116, "PBEsol+SOC": 0.097}], "agreement": {"margin": 0.01, "all methods": {"on_each_member's_sign": {"agree": 5, "disagree": 0, "too_close_to_tell": 3}, "on_each_pair's_order": {"agree": 22, "disagree": 0, "too_close_to_tell": 6}}, "PBEsol against r²SCAN": {"on_each_member's_sign": {"agree": 6, "disagree": 0, "too_close_to_tell": 2}, "on_each_pair's_order": {"agree": 24, "disagree": 0, "too_close_to_tell": 4}, "mean_difference": -0.00387, "mean_absolute_difference_as_percent_of_the_mean_size": 8.4, "mean_absolute_difference_in_changes_between_members_as_percent_of_their_mean_size": 4.9}, "LAK against r²SCAN": {"on_each_member's_sign": {"agree": 6, "disagree": 0, "too_close_to_tell": 2}, "on_each_pair's_order": {"agree": 22, "disagree": 0, "too_close_to_tell": 6}, "mean_difference": 0.00525, "mean_absolute_difference_as_percent_of_the_mean_size": 11.3, "mean_absolute_difference_in_changes_between_members_as_percent_of_their_mean_size": 8.2}, "PBEsol+SOC against r²SCAN": {"on_each_member's_sign": {"agree": 5, "disagree": 0, "too_close_to_tell": 3}, "on_each_pair's_order": {"agree": 24, "disagree": 0, "too_close_to_tell": 4}, "mean_difference": -0.00637, "mean_absolute_difference_as_percent_of_the_mean_size": 18.6, "mean_absolute_difference_in_changes_between_members_as_percent_of_their_mean_size": 13.9}}}, {"quantity": "the segregation energy from the bulk, in eV for each guest, which favours the boundary if negative", "methods_and_checks": ["Plane-wave DFT, of one flat boundary in a small repeat, which r²SCAN relaxed from learned potentials' proposals. Clean, it has about 0.62 fΩ m² in r²SCAN. A resistance is from the Landauer transmission, and leaves out the perfect crystals' ballistic one. We found no usable measurement of what a known amount of an impurity adds to a boundary's resistance. On elemental metals' clean boundaries this method missed its lab check, as in earlier studies, since real polycrystals resisted up to several times as much. These energies haven't been compared with measurements."], "members": [{"member": "number 1 of a learned potential's 123 sites", "r²SCAN": -2.78, "PBEsol": -2.9, "RPBE": -2.52}, {"member": "number 2 of a learned potential's 123 sites", "note": "The host has changed its form, which the added resistance includes. With the guests taken out again, r²SCAN relaxes it to 0.38 eV a repeat above the clean form, where it has 0.663 fΩ m² against the clean form's 0.622.", "r²SCAN": -2.52, "PBEsol": -2.73, "RPBE": -2.34}, {"member": "number 3 of a learned potential's 123 sites", "note": "The host has changed its form, which the added resistance includes. With the guests taken out again, r²SCAN relaxes it to 0.42 eV a repeat above the clean form, where it has 0.636 fΩ m² against the clean form's 0.622.", "r²SCAN": -2.33, "PBEsol": -2.51, "RPBE": -2.11}, {"member": "number 16 of a learned potential's 123 sites", "note": "The host has changed its form, which the added resistance includes. With the guests taken out again, r²SCAN relaxes it to 0.42 eV a repeat above the clean form, where it has 0.637 fΩ m² against the clean form's 0.622.", "r²SCAN": -1.53, "PBEsol": -1.74, "RPBE": -1.4}, {"member": "number 40 of a learned potential's 123 sites", "note": "The host has changed its form, which the added resistance includes. With the guests taken out again, r²SCAN relaxes it to 0.75 eV a repeat above the clean form, where it has 0.645 fΩ m² against the clean form's 0.622.", "r²SCAN": -1.15, "PBEsol": -1.31, "RPBE": -1.06}, {"member": "number 64 of a learned potential's 123 sites", "r²SCAN": -0.54, "PBEsol": -0.57, "RPBE": -0.36}, {"member": "number 88 of a learned potential's 123 sites", "r²SCAN": -0.22, "PBEsol": -0.26, "RPBE": -0.06}, {"member": "number 112 of a learned potential's 123 sites", "r²SCAN": 0.27, "PBEsol": 0.34, "RPBE": 0.38}], "agreement": {"margin": 0.1, "all methods": {"on_each_member's_sign": {"agree": 7, "disagree": 0, "too_close_to_tell": 1}, "on_each_pair's_order": {"agree": 28, "disagree": 0}}, "PBEsol against r²SCAN": {"on_each_member's_sign": {"agree": 8, "disagree": 0}, "on_each_pair's_order": {"agree": 28, "disagree": 0}, "mean_difference": -0.11, "mean_absolute_difference_as_percent_of_the_mean_size": 9.0, "mean_absolute_difference_in_changes_between_members_as_percent_of_their_mean_size": 8.6}, "RPBE against r²SCAN": {"on_each_member's_sign": {"agree": 7, "disagree": 0, "too_close_to_tell": 1}, "on_each_pair's_order": {"agree": 28, "disagree": 0}, "mean_difference": 0.166, "mean_absolute_difference_as_percent_of_the_mean_size": 11.7, "mean_absolute_difference_in_changes_between_members_as_percent_of_their_mean_size": 4.9}}}]}